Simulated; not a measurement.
{"formula": "Sr2MgWN4", "space_group": "Pmmn", "property": "band gap under pressure", "method": {"name": "r²SCAN, from cells of slightly less and more volume with the shape and atoms relaxed, at 0 K", "program": "dft", "known_error": "In our tests of r²SCAN on nine mostly stiff crystals without moments, the gap's dE/d ln V was on average 1.0 eV from the measured one and its dE/dP 7 meV per GPa, though a soft crystal's error per GPa can be many times that."}, "notes": ["The slopes leave out spin–orbit coupling, which can change them.", "The remaining notes are on the crystal's structure and ground state.", "The gap in r²SCAN is typically 20 to 30% too narrow, by our tests."], "caution": "Some of these results are doubtful; see the notes after them.", "structure": {"origin_choice": 2, "cell": {"a": 5.935, "b": 7.112, "c": 6.16}, "sites": [["Sr", "4e", 0.25, 0.0019, 0.238], ["Mg", "2a", 0.25, 0.25, 0.7872], ["W", "2b", 0.25, 0.75, 0.7982], ["N", "4e", 0.25, 0.5219, 0.6443], ["N", "4f", 0.5047, 0.25, 0.0143]], "relaxed_in": "r²SCAN", "starting_structure": "a calculated one from the Alexandria database"}, "values": {"gap_slope_with_pressure_meV_per_GPa": 20.5, "gap_slope_with_log_volume_eV": -2.0, "least_direct_gap_slope_with_log_volume_eV": -2.27, "hydrostatic_bulk_modulus_GPa": 97.2}, "ground_state": {"method": "r²SCAN", "program": "dft", "energy_above_hull_meV_per_atom": 40, "band_gap_eV": 2.08, "band_gap_with_spin_orbit_eV": 2.08, "magnetic_order": "none"}, "notes_on_the_results": {"notes": ["With 2% less and more volume (steps of 0.02 in ln V), and the shape and atoms relaxed, the pressure changes by +2.03 and −1.86 GPa, which is a bulk modulus of 97.2 GPa. Each 1% of volume changes a by 0.36%, b by 0.36% and c by 0.28%.", "The r²SCAN gap changes by +39 meV when squeezed and by −41 meV when stretched, so dE/d ln V is −2.00 eV and dE/dP is 20.5 meV per GPa.", "The least direct gap changes by +45 meV when squeezed and by −46 meV when stretched, so its dE/d ln V is −2.27 eV and its dE/dP is 23.4 meV per GPa.", "In this method a strain lowers the structure's energy, so it is mechanically unstable, and these results are for it with its symmetry kept.", "The remaining notes are on the crystal's structure and ground state.", "The crystal's relaxation began in space group Pmn2_1 with 16 atoms in the primitive cell, and ended within 0.03 Å of the higher symmetry of space group Pmmn."]}, "run_times": {"this_property": ["r²SCAN relaxation in a fixed cell, 6 runs (16 atoms, 150 k-points): from 12 s (1 step) to 25 s (5 steps) on 16 vCPUs (AMD EPYC), summing to 2.0 min.", "r²SCAN single point with band energies, 3 runs (16 atoms, 36 k-points): from 23 s (bands at 49 k-points) to 24 s (bands at 48 k-points) on 4 vCPUs (AMD EPYC), summing to 70 s.", "Together these used 36 vCPU-minutes."]}}